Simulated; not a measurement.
{"formula": "VFe14Si", "space_group": "Cmmm", "property": "Bader charges", "method": {"name": "r²SCAN, with Bader's analysis of the density", "program": "our DFT code", "known_error": "In our tests on over 100 crystals, our DFT code's and VASP's mean charges of an element differed by 0.01 e in the median, and by about 0.3 e at most, in perchlorates, where our DFT code's match a calculation with all the electrons."}, "notes": ["Sites are numbered by element in the order of the structure's list, and are given only where an element's atoms differ by 0.05 e or more.", "A Bader charge is not an oxidation state: in a salt it's usually smaller, and in an alloy it also counts how the atoms share the space.", "Our own script averages the atoms' charges, and gives any maximum of the density on a bond between two like atoms of a non-metal or metalloid to those atoms.", "Electrons between the atoms, as in an electride, count as an atom's unless the density has a maximum there.", "The remaining notes are on the crystal's structure and ground state.", "r²SCAN puts the magnetic metals Cr, Fe and Co too low in energy beside many of their compounds, so one that has been made can seem unstable, most of all where that element is among its competing phases.", "r²SCAN can give a metal moments that are too large, or that the real one lacks, and can choose the wrong order."], "structure": {"cell": {"a": 5.765, "b": 8.061, "c": 8.065}, "sites": [["V", "2a", 0, 0, 0], ["Fe", "2c", 0.5, 0, 0.5], ["Fe", "2d", 0, 0, 0.5], ["Fe", "4e", 0.25, 0.25, 0], ["Fe", "4f", 0.25, 0.25, 0.5], ["Fe", "8n", 0, 0.2534, 0.248], ["Fe", "8o", 0.2489, 0, 0.2518], ["Si", "2b", 0.5, 0, 0]], "relaxed_in": "r²SCAN", "starting_structure": "a calculated one from the Alexandria database"}, "values": {"mean_charges_e": {"V": 0.89, "Fe": -0.03, "Si": -0.46}, "charges_of_unlike_sites_e": {"Fe1": 0.02, "Fe2": -0.01, "Fe3": -0.14, "Fe4": 0.03, "Fe5": 0.01, "Fe6": -0.07}, "mean_basin_volumes_Å3": {"V": 9.9, "Fe": 11.7, "Si": 14.1}}, "ground_state": {"method": "r²SCAN", "program": "our DFT code", "energy_above_hull_meV_per_atom": 13, "magnetic_order": "ferrimagnetic"}, "run_times": {"this_property": ["Our DFT code, r²SCAN single point with Bader charges (16 atoms, 1,152 k-points, spin-polarised): 1.7 min on 16 vCPUs (AMD EPYC)."]}}